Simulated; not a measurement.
{"material": "amorphous Ta₅₉Ti₂₃Te₁₈ oxide", "family": "optical oxide films and glasses", "design": {"base": "Ta", "second": "Ti", "second_percent": 23, "third": "Te", "third_percent": 18, "fourth": null, "fourth_percent": 0}, "nominal_atomic_percent": {"O": 69.65, "Ta": 17.91, "Te": 5.46, "Ti": 6.98}, "method": "One cell of this glass, which learned potentials quenched from the melt and DFT then relaxed. One cell's values scatter about the glass's. Springs kept the hot anions from pairing. So fast a quench leaves more disorder than a real glass has, and the composition may really crystallise or unmix. VASP then calculated the cells in r²SCAN+rVV10 at one k-point, without spin. A cell counts as relaxed if no force is over 0.15 eV/Å. A learned potential proposes how the ions follow a strain or a field, and directions in which it slides are pinned. That can leave one cell's modulus a fifth too high. The moduli are Voigt's averages, an upper bound. Neighbours are counted within 1.32 times the cation's usual distance to its three nearest anions, and their means are over the cations. The mean bond length averages each kind of bond's median. The formation energy is from the elements' crystals and molecules, whose runs had their own cutoff and k-meshes, with no correction. The electrons' responses are plain r²SCAN's. The spectrum is of independent electrons on a finer mesh, with the empty bands raised by HSE06's shift. Tauc's line is fitted where α is 30,000 to 200,000 per cm, and no gap is given where it ends well below the cells' lowest transitions. The index is at 633 nm, from ε∞ in a finite field, with that spectrum's dispersion.", "check_against_measurements": {"summary": "Against measurements on dense films and bulk glasses of oxides and oxynitrides, this method's mean error, and its root-mean-square error in a change, were: density 1% low and 5% (45 cases); Young's modulus 18% low and 21% (29 cases); index 1% high and 3% (34 cases); dielectric constant κ 3% low and 37% (76 cases); Tauc gap 13% low and 23% (31 cases, and 1 with no value). Over amorphous materials of all sorts, they were 1% high and 2% for 50 bond lengths, and 1% high and 13% for 53 coordination numbers. No formation energy or thermal conductivity was compared.", "properties": {"density": {"bar": "met", "least_change_taken_as_resolved": "12%"}, "Young's modulus": {"bar": "missed, with an error in a change of 21% (23% among films), against a bar of 11% and 64% for predicting no change", "least_change_taken_as_resolved": "26%"}, "refractive index": {"bar": "missed, with an error in a change of 4.1% among films, against a bar of 3.5% and 19% for predicting no change", "least_change_taken_as_resolved": "7%"}, "dielectric constant κ": {"bar": "missed, with an error in a change of 37% (45% among films), against a bar of 15% and 90% for predicting no change", "least_change_taken_as_resolved": "57%"}, "Tauc gap": {"bar": "missed, with an error in a change of 23%, against a bar of 9% and 39% for predicting no change", "least_change_taken_as_resolved": "26%"}, "mean bond length": {"bar": "missed, with an error in a change of 2.7% among films, against a bar of 2% and 22% for predicting no change", "least_change_taken_as_resolved": "4%"}, "mean coordination number": {"bar": "missed, with an error in a change of 13% (15% among films), against a bar of 10% and 69% for predicting no change", "least_change_taken_as_resolved": "17%"}}}, "atoms_in_the_cell": {"O": 71, "Ta": 18, "Te": 6, "Ti": 7}, "density_g_per_cm3": 6.511, "youngs_modulus_gpa": 88.588, "mean_coordination": 5.258, "mean_bond_length_angstrom": 1.944, "formation_energy_ev_per_atom": -2.746, "static_dielectric_constant": 21.693, "refractive_index": 2.172, "tauc_gap_ev": 4.116, "bulk_modulus_gpa": 50.155, "shear_modulus_gpa": 36.739, "electronic_dielectric_constant": 4.49, "hse06_gap_between_levels_at_gamma_ev": 4.058, "failures": [], "structure_from_the_learned_potential": {"cubic_cell_side_angstrom": 11.21, "positions_angstrom": {"O": [[2.402, 10.112, 5.896], [2.306, 7.968, 4.157], [6.472, 0.929, 2.617], [4.983, 2.267, 6.824], [7.45, 5.694, 1.079], [0.558, 6.244, 7.449], [0.237, 9.526, 2.994], [0.464, 3.269, 3.372], [4.357, 8.275, 6.054], [5.313, 5.474, 9.891], [3.451, 6.031, 0.916], [5.782, 0.202, 10.095], [9.209, 1.7, 3.457], [3.196, 10.487, 3.013], [2.851, 1.972, 3.321], [7.209, 8.276, 5.798], [0.954, 6.752, 2.098], [4.696, 2.713, 9.483], [5.821, 9.938, 0.957], [5.102, 10.518, 5.218], [7.985, 0.919, 0.182], [1.425, 4.074, 0.915], [9.079, 0.152, 8.942], [9.914, 4.715, 7.939], [9.52, 4.11, 4.844], [9.456, 2.236, 7.162], [9.556, 7.63, 3.713], [10.354, 10.133, 10.483], [1.775, 10.529, 9.592], [6.501, 7.999, 10.55], [6.488, 11.056, 7.428], [0.512, 3.451, 6.209], [3.815, 0.153, 8.161], [9.061, 10.311, 6.731], [8.753, 6.794, 9.752], [9.372, 8.161, 7.658], [0.292, 10.123, 7.503], [10.824, 5.426, 10.466], [2.314, 1.354, 6.198], [5.381, 9.022, 8.353], [9.597, 3.356, 0.919], [5.319, 5.583, 5.798], [3.731, 4.512, 7.685], [0.79, 1.274, 8.089], [9.841, 2.648, 9.595], [7.763, 4.376, 9.956], [7.264, 5.965, 4.166], [4.995, 8.506, 3.451], [5.688, 3.15, 4.481], [0.364, 5.995, 4.73], [3.758, 9.017, 10.688], [11.125, 8.48, 5.5], [7.458, 8.148, 2.194], [7.23, 2.021, 8.407], [7.564, 1.277, 5.441], [0.456, 0.815, 4.299], [4.224, 1.093, 0.991], [0.235, 1.654, 11.199], [9.099, 10.074, 4.296], [2.372, 8.582, 8.176], [7.476, 4.322, 6.932], [1.057, 3.599, 9.265], [9.103, 6.467, 5.977], [6.296, 2.845, 0.611], [10.027, 0.114, 1.521], [2.674, 6.325, 9.228], [11.197, 8.1, 9.33], [9.797, 5.381, 2.449], [7.768, 3.603, 2.704], [2.935, 3.841, 5.043], [6.807, 6.688, 7.964]], "Ta": [[8.289, 6.486, 2.768], [10.103, 9.676, 8.552], [1.579, 2.354, 4.825], [10.309, 11.085, 3.33], [5.422, 9.509, 10.141], [2.02, 11.07, 7.526], [0.482, 7.762, 3.704], [3.567, 9.399, 4.575], [7.162, 6.001, 6.232], [9.87, 3.559, 3.083], [9.295, 8.554, 5.66], [4.555, 3.866, 5.902], [7.141, 2.137, 3.805], [9.806, 0.692, 10.863], [5.814, 9.363, 6.5], [0.066, 3.582, 10.887], [5.296, 1.338, 8.423], [8.228, 0.782, 7.148]], "Te": [[2.673, 0.723, 1.911], [5.62, 8.187, 1.728], [1.822, 8.729, 10.09], [3.735, 4.518, 9.633], [2.282, 5.342, 2.113], [2.39, 6.768, 7.403]], "Ti": [[10.341, 6.399, 9.046], [7.75, 3.945, 0.681], [11.188, 2.81, 7.957], [8.426, 3.556, 8.45], [6.986, 6.368, 9.755], [10.606, 5.17, 5.948], [6.216, 1.04, 0.736]]}}, "structure_relaxed_by_dft": {"cubic_cell_side_angstrom": 11.19, "positions_angstrom": {"O": [[2.388, 10.078, 5.874], [2.322, 7.93, 4.152], [6.454, 0.908, 2.606], [4.984, 2.268, 6.82], [7.429, 5.662, 1.065], [0.567, 6.245, 7.442], [0.23, 9.49, 2.982], [0.484, 3.276, 3.369], [4.354, 8.234, 6.053], [5.31, 5.402, 9.821], [3.451, 6.046, 0.856], [5.789, 0.215, 10.098], [9.197, 1.702, 3.452], [3.201, 10.417, 2.969], [2.848, 1.905, 3.299], [7.2, 8.241, 5.782], [0.991, 6.724, 2.082], [4.609, 2.684, 9.481], [5.831, 9.909, 0.977], [5.07, 10.516, 5.268], [7.97, 1.049, 0.177], [1.454, 4.1, 0.902], [9.056, 0.164, 8.939], [9.911, 4.711, 7.901], [9.493, 4.097, 4.834], [9.436, 2.245, 7.172], [9.552, 7.609, 3.715], [10.345, 10.126, 10.477], [1.775, 10.506, 9.6], [6.477, 7.968, 10.531], [6.488, 11.028, 7.45], [0.518, 3.429, 6.197], [3.809, 0.13, 8.151], [9.052, 10.284, 6.719], [8.713, 6.744, 9.707], [9.347, 8.132, 7.656], [0.283, 10.097, 7.502], [10.812, 5.434, 10.437], [2.305, 1.332, 6.187], [5.322, 9.016, 8.362], [9.598, 3.366, 0.924], [5.293, 5.595, 5.76], [3.719, 4.498, 7.666], [0.801, 1.261, 8.093], [9.853, 2.67, 9.585], [7.746, 4.335, 9.946], [7.257, 5.965, 4.15], [5.066, 8.534, 3.489], [5.702, 3.153, 4.48], [0.376, 5.984, 4.725], [3.732, 9.033, 10.718], [11.119, 8.465, 5.496], [7.469, 8.142, 2.176], [7.203, 2.041, 8.384], [7.559, 1.272, 5.437], [0.447, 0.806, 4.276], [4.198, 1.058, 0.992], [0.262, 1.657, 0.004], [9.054, 10.045, 4.289], [2.359, 8.581, 8.17], [7.451, 4.354, 6.943], [1.076, 3.595, 9.246], [9.089, 6.449, 5.966], [6.2, 2.878, 0.639], [9.971, 0.117, 1.517], [2.701, 6.352, 9.181], [11.175, 8.088, 9.331], [9.81, 5.384, 2.44], [7.767, 3.6, 2.694], [2.933, 3.828, 5.004], [6.744, 6.744, 7.932]], "Ta": [[8.283, 6.47, 2.74], [10.072, 9.654, 8.557], [1.591, 2.338, 4.804], [10.283, 11.039, 3.322], [5.403, 9.501, 10.152], [2.012, 11.028, 7.519], [0.487, 7.716, 3.698], [3.566, 9.371, 4.569], [7.127, 6.034, 6.206], [9.866, 3.548, 3.054], [9.285, 8.534, 5.64], [4.546, 3.865, 5.891], [7.136, 2.124, 3.785], [9.795, 0.72, 10.848], [5.803, 9.337, 6.518], [0.074, 3.591, 10.874], [5.273, 1.334, 8.418], [8.212, 0.773, 7.143]], "Te": [[2.649, 0.673, 1.895], [5.627, 8.179, 1.762], [1.819, 8.711, 10.091], [3.698, 4.507, 9.605], [2.334, 5.344, 2.089], [2.38, 6.784, 7.371]], "Ti": [[10.323, 6.39, 9.008], [7.711, 3.912, 0.661], [11.187, 2.802, 7.941], [8.4, 3.554, 8.415], [6.944, 6.355, 9.715], [10.568, 5.138, 5.925], [6.178, 1.07, 0.73]]}}, "run_times": ["melt and quench on the learned potential PET-MAD-S 1.6 (with VASP's single points, to correct its pressure), 6 runs (99 to 102 atoms): 7,339 to 13,269 s each on 4 vCPUs (AMD EPYC).", "r²SCAN+rVV10 relaxation in VASP, 6 runs (99 to 102 atoms): 537 to 2,819 s each on 16 vCPUs (AMD EPYC, Intel Xeon).", "r²SCAN response to a field in VASP, 4 runs (99 to 102 atoms): 2,335 to 2,915 s each on 16 vCPUs (AMD EPYC).", "r²SCAN+rVV10 force constants in VASP, 4 runs (99 to 102 atoms): 581 to 961 s each on 16 vCPUs (AMD EPYC, Intel Xeon).", "r²SCAN+rVV10 elastic constants in VASP, 6 runs (99 to 102 atoms): 992 to 2,675 s each on 16 vCPUs (AMD EPYC, Intel Xeon).", "HSE06 levels in VASP, 4 runs (99 to 102 atoms): 225 to 335 s each on 16 vCPUs (AMD EPYC, Intel Xeon).", "r²SCAN optical spectrum in VASP, 4 runs (99 to 102 atoms): 540 to 941 s each on 16 vCPUs (AMD EPYC, Intel Xeon)."]}